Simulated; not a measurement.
{"material": "amorphous Si₅₂B₄₈ oxynitride with 21% N", "nominal_atomic_percent": {"B": 18.51, "N": 12.9, "O": 48.53, "Si": 20.06}, "how_its_cells_were_made": "The learned potential PET-MAD-S 1.6 cooled 6 melts of about 101 atoms (starting temperature 4000 to 4400 K) at 110 to 120 K/ps, with its pressure corrected to DFT's, to 45% of their starting temperature, and then to 300 K in a few ps. VASP, in r²SCAN+rVV10 without spin, then relaxed each glass's atoms and volume at 0 K. Springs kept the hot anions from pairing. So fast a quench leaves more disorder than a real glass has, and the composition may really crystallise or unmix.", "caution": "Some of these results are doubtful; see the notes after them.", "cells": 6, "density": {"method": "The volume that VASP's r²SCAN+rVV10 gave after the learned potential's quench.", "known_error": "It was 4% from the measured density (root mean square) in 45 oxide glasses and dense films.", "g_per_cm3": 2.1}, "thermal_conductivity": {"method": "Calculated by the harmonic theory of Allen and Feldman, in r²SCAN+rVV10 without spin, by our plane-wave PAW DFT code. That relaxed each cell's atoms again at its volume, to 0.003 eV/Å, and found its force constants by perturbation theory, at 500 eV and Γ. They were interpolated to 4×4×4 wavevectors, with the long-ranged forces of the Born charges. A mode's diffusivity sums its couplings to the others by the heat flux, and we gave that sum's delta function a Gaussian's standard deviation of 1.7 to 1.8 meV, which is four spacings of the lower half of the modes. The modes have Bose–Einstein statistics, and the structure is frozen at every temperature. Anharmonicity, the long free paths of sound waves, any electrons' heat and a film's interfaces are left out.", "known_error": "It usually reads low, and it failed its check on films. For about 55 bulk oxide glasses at room temperature, it gave a median 0.8 of the measured value, and 0.65 to 1.1 for eight in ten. About a quarter of those were measured as diffusivities, which we multiplied by our own heat capacities. For 19 oxide and nitride films the median was 0.8 too, but that range was 0.5 to 1.6, and it predicted the changes between one laboratory's films no better than assuming none. In–Zn and In–Ga–Zn oxides read 0.45 to 0.75, and no oxide of Hf or Zr could be checked. Other temperatures are nearly unchecked, and the cold values can be much lower still, as Si₃N₄'s was at 100 K.", "numerical_tests": "In tests on three to fourteen oxide cells each, other k-points, a higher cutoff or HSE06 moved the value at 300 K by under 2%. Twice the atoms moved Al₂O₃'s by 2%, and SiO₂'s by −1 ± 8%. VASP's force constants, with our own sum, agreed within 3% in two cells.", "at_300_k_w_per_m_k": 0.777, "its_standard_error_over_the_cells": 0.02, "by_cell_at_300_k_w_per_m_k": {"1": 0.774, "2": 0.846, "3": 0.767, "4": 0.803, "5": 0.762, "6": 0.708}, "thermal_diffusivity_at_300_k_mm2_per_s": 0.469, "by_temperature_w_per_m_k": {"100 K": 0.363, "150 K": 0.513, "200 K": 0.624, "250 K": 0.71, "300 K": 0.777, "400 K": 0.874, "500 K": 0.938, "600 K": 0.983}}, "minimum_thermal_conductivity": {"method": "Cahill and Pohl's formula, for comparison, with the speeds of sound from Voigt's averages of VASP's r²SCAN+rVV10 elastic constants. For those a learned potential proposed how the ions follow a strain.", "known_error": "For about 75 oxides and nitrides, the value at 300 K was a median 1.0 times the measured one, and 0.7 to 1.6 for eight in ten. Such cells' Young's moduli average about a fifth under the measured ones, so the speeds are probably a tenth low.", "longitudinal_and_transverse_speeds_km_per_s": [5.75, 3.3], "at_300_k_w_per_m_k": 1.0, "at_high_temperature_w_per_m_k": 1.2}, "thermodynamics": {"method": "Our harmonic sums over the same r²SCAN+rVV10 modes of our DFT code, at constant volume.", "known_error": "They weren't checked against measurements. They leave out anharmonicity, expansion, the glass transition and the configurational entropy.", "heat_capacity_j_per_g_k": {"100 K": 0.273, "150 K": 0.427, "200 K": 0.564, "250 K": 0.684, "300 K": 0.789, "400 K": 0.954, "500 K": 1.07, "600 K": 1.16}, "vibrational_entropy_at_300_k_j_per_k_and_mole_of_atoms": 12.8, "zero_point_energy_mev_per_atom": 118.0}, "vibrations": {"method": "Our sums over the same harmonic r²SCAN+rVV10 modes and Allen–Feldman diffusivities of our DFT code, with the cells pooled. A participation ratio is 1 where all atoms share a mode's energy equally.", "known_error": "They weren't checked against measurements. In four cells of various glasses, VASP's wavenumbers agreed within about 5 cm⁻¹ (root mean square). So small a cell describes the lowest band poorly, and overstates a localised mode's participation ratio.", "columns": ["per cent of the modes", "their mean diffusivity in mm²/s", "per cent of the conductivity at 300 K", "their mean participation ratio at Γ", "per cent of the infrared intensity at Γ, by the Born charges of every cell"], "by_wavenumber_per_cm": {"0 to 100": [5.9, 0.777, 17.6, 0.41, 0.0], "100 to 200": [10.3, 0.639, 24.8, 0.41, 0.1], "200 to 300": [9.7, 0.544, 18.4, 0.43, 0.4], "300 to 400": [10.4, 0.472, 15.3, 0.44, 2.1], "400 to 500": [9.8, 0.351, 9.3, 0.4, 4.6], "500 to 600": [6.8, 0.251, 3.9, 0.34, 3.1], "600 to 700": [7.7, 0.272, 3.9, 0.26, 3.0], "700 to 800": [6.2, 0.337, 3.1, 0.33, 3.4], "800 to 900": [5.7, 0.201, 1.3, 0.25, 6.3], "900 to 1000": [5.1, 0.133, 0.6, 0.18, 10.0], "1000 to 1100": [5.8, 0.175, 0.7, 0.17, 16.0], "1100 to 1200": [4.9, 0.174, 0.4, 0.15, 11.8], "1200 to 1300": [3.5, 0.174, 0.2, 0.12, 12.7], "1300 to 1400": [3.9, 0.286, 0.3, 0.14, 12.9], "1400 to 1500": [2.8, 0.288, 0.2, 0.13, 7.4], "1500 to 1600": [0.5, 0.075, 0.0, 0.05, 1.0], "1800 to 1900": [0.1, 0.05, 0.0, 0.02, 0.6], "1900 to 2000": [0.5, 0.035, 0.0, 0.02, 2.9], "2000 to 2100": [0.3, 0.075, 0.0, 0.02, 1.7]}}, "dielectric_response": {"method": "Perturbation theory in r²SCAN+rVV10 by our DFT code, on a shifted 2×2×2 mesh, with the ions' part from the harmonic modes at Γ. One soft mode can dominate that part in a cell, so these are medians over every cell.", "known_error": "These weren't themselves checked against measurements. In 356 oxide cells both constants were a median 2% above those of a method in VASP, whose static constant erred by about 25% against measured oxides. That one was 1.6 to 1.8 times too high for five of nine films with much La or Zr, and only 0.4 to 0.6 of the four highest measured constants, those of Nb₂O₅, SrTa₂O₆, LaLuO₃ and a bismuth borate.", "electronic_dielectric_constant": 2.36, "static_dielectric_constant": 4.05, "mean_born_charges_e": {"B": 2.07, "N": -1.85, "O": -1.64, "Si": 3.22}}, "notes_on_the_results": {"caution": ["In these cells, as last relaxed in r²SCAN+rVV10 by our DFT code, boron has only two neighbours within 2 Å at 17 of 112 sites. The learned potential's fast quench often leaves such atoms, which a real glass needn't have. In r²SCAN+rVV10, cells with them typically have a harmonic mode at 1,800 to 2,100 cm⁻¹, which cells without them lack."]}, "run_times": ["r²SCAN+rVV10 relaxation, perturbation theory with a field and Allen–Feldman sums in our DFT code, 6 runs (99 to 101 atoms): 293 to 456 s each on 16 vCPUs (AMD EPYC)."]}